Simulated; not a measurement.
{"formula": "Ge2TeS", "space_group": "P2_1/m", "property": "Bader charges", "method": {"name": "r²SCAN, with Bader's analysis of the density", "program": "our DFT code", "known_error": "In our tests on over 100 crystals, our DFT code's and VASP's mean charges of an element differed by 0.01 e in the median, and by about 0.3 e at most, in perchlorates, where our DFT code's match a calculation with all the electrons."}, "notes": ["Sites are numbered by element in the order of the structure's list, and are given only where an element's atoms differ by 0.05 e or more.", "A Bader charge is not an oxidation state: in a salt it's usually smaller, and in an alloy it also counts how the atoms share the space.", "Our own script averages the atoms' charges, and gives any maximum of the density on a bond between two like atoms of a non-metal or metalloid to those atoms.", "The values leave out spin–orbit coupling."], "caution": "The crystal's structure or ground state is in some doubt; see the notes after the results.", "values": {"mean_charges_e": {"Ge": 0.66, "Te": -0.43, "S": -0.88}, "charges_of_unlike_sites_e": {"Ge1": 0.82, "Ge2": 0.49}, "mean_basin_volumes_Å3": {"Ge": 20.4, "Te": 34.7, "S": 25.4}}, "structure": {"cell": {"a": 5.981, "b": 4.016, "c": 8.498, "beta": 98.33}, "sites": [["Ge", "2e", 0.226, 0.25, 0.4589], ["Ge", "2e", 0.2253, 0.25, 0.9159], ["Te", "2e", 0.7213, 0.25, 0.8564], ["S", "2e", 0.8316, 0.25, 0.3676]], "relaxed_in": "r²SCAN", "starting_structure": "a calculated one from the Alexandria database"}, "ground_state": {"method": "r²SCAN", "program": "our DFT code", "energy_above_hull_meV_per_atom": 106, "magnetic_order": "none"}, "notes_on_the_results": {"notes": ["The remaining notes are on the crystal's structure and ground state.", "Without spin–orbit coupling, a narrow gap in r²SCAN of a compound of Sb, Te, Hg or Tl can be too wide as well as too narrow."]}, "run_times": {"this_property": ["Our DFT code, r²SCAN single point with Bader charges (8 atoms, 200 k-points): 18 s on 4 vCPUs (Intel Xeon)."]}}